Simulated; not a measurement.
{"formula": "Zr3Ru2Si4", "space_group": "C2/m", "property": "plasma frequency and Fermi velocity", "method": {"name": "r²SCAN", "program": "The DFT code and BoltzTraP2 26.3.1", "known_error": "In our tests on 28 metals, its plasma frequencies missed the measured ones by 13% in the median and were mostly too high, most of all in the magnets Fe and FeSn, at 1.7 and 2.6 times the measured."}, "notes": ["BoltzTraP2 interpolated the bands from 2921 irreducible k-points. The sums over the Fermi surface are at 300 K, without spin–orbit coupling. The plasma frequency is Drude's, unscreened. All electrons are taken to have one mean free path λ, which isn't calculated. Correlations that make electrons heavier are left out."], "structure": {"cell": {"a": 10.169, "b": 4.018, "c": 7.714, "beta": 110.24}, "sites": [["Zr", "2a", 0, 0, 0], ["Zr", "4i", 0.3765, 0, 0.3033], ["Ru", "4i", 0.3155, 0, 0.6435], ["Si", "4i", 0.0862, 0, 0.4057], ["Si", "4i", 0.2814, 0, 0.9295]], "relaxed_in": "r²SCAN", "starting_structure": "a calculated one from the Alexandria database"}, "values": {"plasma_frequency_eV": 3.03, "rms_fermi_velocity_1e5_m_per_s": 3.7, "resistivity_times_mean_free_path_1e-16_ohm_m2": 21.2, "lowest_plasma_frequency_eV": 2.06, "highest_plasma_frequency_eV": 3.62, "resistivity_times_mean_free_path_along_best_axis_1e-16_ohm_m2": 16.0, "resistivity_times_mean_free_path_along_worst_axis_1e-16_ohm_m2": 41.7}, "ground_state": {"method": "r²SCAN", "program": "dft", "energy_above_hull_meV_per_atom": 76, "magnetic_order": "none"}, "notes_on_the_results": {"notes": ["The plasma frequency is 3.62 eV at 7° from a, 3.20 along b and 2.06 at 7° from the normal to the ab plane, with a root mean square of 3.03. On their own k-mesh, these sums have 0.42 states per eV and atom at the Fermi level.", "The resistivity times λ is 16.0 × 10⁻¹⁶ Ω m² at 6° from a, 18.1 along b and 41.7 at 6° from the normal to the ab plane, with a harmonic mean of 21.2."]}, "run_times": {"this_property": ["r²SCAN single point with band energies, 8 runs (9 atoms, 288 k-points): from 8 s (bands at 134 k-points) to 31 s (bands at 320 k-points) on 16 vCPUs, summing to 2.2 min.", "BoltzTraP2, band interpolation and Boltzmann transport, 4 runs (9 atoms): from 3 s (4 bands, 134 irreducible k-points) to 38 s (5 bands, 2,921 irreducible k-points) on 4 vCPUs (Intel Xeon), summing to 49 s.", "Together these used 38 vCPU-minutes."]}}